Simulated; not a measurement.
{"formula": "Ta2Al5Ge5", "space_group": "Cmcm", "property": "relaxed structure and formation energy", "method": {"name": "r²SCAN", "program": "dft", "known_error": "On alloys and other crystals with few anions or none in our tests, it missed measured formation enthalpies by 0.05 eV per atom and volumes by 1.5% on average. Its competing phases and elements may have used any of our builds. Put on one zero, their energies agreed within 0.13 meV per atom in nine of ten, but about one magnetic run in fifty ended in another state."}, "notes": ["A learned potential took the relaxation's first steps, and DFT finished it. No distortion of lower symmetry was looked for, except any that an order of spins or orbitals brings, so the crystal may be unstable against one.", "The values with spin–orbit coupling rest on a further run, with no atom moved. All the others leave it out.", "The hull is built from a list of measured and predicted phases of these elements, in the same method. Most of those were relaxed by a learned potential and then loosely by DFT, which in a few left the potential's cell as it was.", "In our tests the cohesive energies of 22 transition metals missed by 0.4 eV per atom on average, and a compound carries its elements' errors in proportion.", "The states at the Fermi level are averaged over about 0.1 eV.", "A label such as Al1 counts that element's sites, in the structure's order.", "The formation energy is relative to bcc Ta, fcc Al and diamond Ge.", "Our list of phases has no other structure of this formula, so none was compared."], "values": {"formation_energy_eV_per_atom": -0.125, "energy_above_hull_meV_per_atom": 99, "cohesive_energy_eV_per_atom": 4.56, "band_gap_eV": 0.0, "states_at_fermi_level_per_eV_per_atom": 0.19, "unenhanced_sommerfeld_coefficient_mJ_per_K2_per_mol_of_atoms": 0.46, "density_g_per_cm3": 6.73, "volume_Å3_per_atom": 17.67, "magnetic_order": "none", "formation_energy_with_spin_orbit_eV_per_atom": -0.124, "band_gap_with_spin_orbit_eV": 0.0, "states_at_fermi_level_with_spin_orbit_per_eV_per_atom": 0.19, "dimensions_of_bonding": 3, "is_polar": false, "nearest_neighbours_Å": {"Al–Ge": 2.54, "Ta–Ge": 2.69}, "neighbours": {"Ta": "5 Ge (1 at 2.69, 2 at 2.75 and 2 at 2.76 Å), 2 Ta at 2.77 and 2.80 Å and 5 Al (1 at 2.77, 2 at 2.83 and 2 at 2.87 Å)", "Al1 and Al3": "6 Ge at 2.56 to 2.90 Å and 2 Ta at 2.77 to 2.87 Å", "Al2": "5 Ge at 2.54 to 2.81 Å, 2 Ta at 2.83 Å and 2 Al at 2.83 and 3.17 Å", "Ge1": "2 Ta at 2.69 Å and 6 Al (2 at 2.69, 2 at 2.79 and 2 at 2.83 Å)", "Ge2": "6 Al at 2.54 to 2.90 Å and 2 Ta at 2.76 Å", "Ge3": "5 Al (2 at 2.64, 2 at 2.79 and 1 at 2.89 Å), 1 Ge at 2.72 Å and 2 Ta at 2.75 Å"}, "lowest_mixture_of_other_formulas": [{"formula": "TaAl3", "space_group": "I4/mmm", "share_of_atoms": 0.556, "formation_energy_eV_per_atom": -0.369, "structure_is_from": "the Materials Project"}, {"formula": "Ge", "share_of_atoms": 0.4}, {"formula": "Ta5Ge3", "space_group": "I4/mcm", "share_of_atoms": 0.044, "formation_energy_eV_per_atom": -0.418, "structure_is_from": "our own calculations"}], "energy_above_that_mixture_meV_per_atom": 99}, "structure": {"cell": {"a": 5.569, "b": 13.194, "c": 11.547}, "sites": [["Ta", "8g", 0.2484, 0.1085, 0.25], ["Al", "4c", 0, 0.2907, 0.25], ["Al", "8f", 0, 0.0448, 0.6275], ["Al", "8f", 0, 0.3333, 0.5431], ["Ge", "4c", 0, 0.7821, 0.25], ["Ge", "8f", 0, 0.1571, 0.0508], ["Ge", "8f", 0, 0.462, 0.1321]], "relaxed_in": "r²SCAN", "before_relaxation": {"source": "a guess, made by putting other elements into another crystal's structure, and relaxing or resizing it with learned potentials", "space_group": "Cmcm", "cell": {"a": 5.544, "b": 13.164, "c": 11.521}, "sites": [["Ta", "8g", 0.2497, 0.1106, 0.25], ["Al", "4c", 0, 0.2941, 0.25], ["Al", "8f", 0, 0.0434, 0.6274], ["Al", "8f", 0, 0.3331, 0.5426], ["Ge", "4c", 0, 0.7842, 0.25], ["Ge", "8f", 0, 0.1576, 0.0519], ["Ge", "8f", 0, 0.4634, 0.1322]]}}, "notes_on_the_results": {"notes": ["The relaxed crystal is itself among the listed phases, one built by analogy.", "No moments survive from a start with parallel spins."]}, "run_times": {"relaxation_and_ground_state": ["The learned potential PET-MAD, first guess at the structure, which DFT may not use (24 atoms): 12 s on 4 vCPUs (AMD EPYC).", "r²SCAN single point, 2 runs (24 atoms): 34 s (80 k-points, light settings) and 54 s (24 k-points, spin-polarised) on 4 vCPUs (Intel Xeon).", "r²SCAN single point, 2 runs (24 atoms): 12 s (80 k-points, spin-polarised, light settings) and 16 s (240 k-points) on 16 vCPUs (Intel Xeon).", "r²SCAN relaxation (24 atoms, 120 k-points, 6 steps): 26 s on 16 vCPUs (Intel Xeon).", "r²SCAN single point with band energies (24 atoms, 120 k-points, bands at 134 k-points): 14 s on 16 vCPUs (AMD EPYC).", "r²SCAN single point with density of states (24 atoms, 81 k-points, 648-point k-mesh for the density of states): 30 s on 16 vCPUs (Intel Xeon).", "r²SCAN+SOC single point with density of states (24 atoms, 81 k-points, 648-point k-mesh for the density of states): 1.9 min on 16 vCPUs (Intel Xeon).", "Together these used 62 vCPU-minutes."]}}